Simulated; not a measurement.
{"material": "amorphous SiO₂/largely crystalline HfO₂ with an oxide layer of 50% La and 50% Lu, at 3.6×10¹⁴ cations/cm²", "family": "thinner and thicker dipole layers between amorphous silica and largely crystalline hafnia", "design": {"dopant": "Lu", "codopant": "La", "share": 50, "cations": 4}, "added_cations_1e14_per_cm2": {"La": 1.81, "Lu": 1.81}, "method": "Learned potentials made this structure. NEP89 quenched the two films, and PET-MAD relaxed them, and then, with every mass set to 25 u, melted the middle of the stack at 5000 K, held it at 3200 K for 4.5 ps, cooled it to 1400 K in 9 ps and then to 100 K, and relaxed it. r²SCAN at 500 eV (PAW, Γ point, dipole correction) then relaxed it for up to 12 steps, towards 0.12 eV/Å. Atoms tagged 0 stayed where the potentials put them, and those tagged 2 moved as one body. The undoped stacks' and crystalline oxides' values were calculated beforehand in the DFT code, with the same PAW files. A threshold shift is the vacuum step of a blank, which is the same stack with a layer of HfO₂, less this stack's. The blank's layer has as many cations as this one. What HSE06 adds to the blank is taken from a blank with eight. No cell was tested for whether bonds still join the silica to the hafnia.", "check_against_measurements": "At this dose the method failed its check. With La, Al and Y, mean shifts from the blank were 0.165 V off, where predicting no shift gives 0.166, though the three came out in the measured order. From the stack with no layer, which wasn't the check's zero, they were 0.05 V off. The measured values were interpolated or scaled from other doses, and the other elements and quantities are unchecked at this one. Measured with La alone, in other stacks: −55 mV for each 10¹⁴/cm² (Suarez-Segovia et al., IEEE Electron Device Letters), and −0.35 V from a cap of unknown dose (Sato et al., VLSI Symposium 2008). No measured shift was compared for Lu.", "limits": "There is no silicon channel, gate metal or fixed charge, and the layer was put at the interface by hand. The potentials have no explicit long-range electrostatics. PET-MAD's energies favour large dipoles more than r²SCAN's do, so it probably exaggerates differences between layers. The slab's free faces can set its gap. The melt's height is fixed by an assumed volume for each oxide, which the added thickness mostly repeats.", "note": "This is one small glass. Its step scatters from glass to glass by 0.6 to 1.2 V, depending on the layer, so only the mean of many is a prediction. A state's shares are as the DFT code divides it among the atoms, and another division would give other shares.", "zero_of_the_shifts": "The blank only adds HfO₂ to HfO₂, which should shift nothing, yet its vacuum step lies 0.21 ± 0.05 V from that of the stack with no layer, for an unknown cause. So the zero of these shifts is unsure by about that much, and those from the blank were mostly more negative than the measured ones.", "threshold_shift_of_all_cells_V": {"mean": -0.319, "standard_error": 0.07, "cells": 128, "mean_from_the_stack_with_no_layer": -0.106}, "r2SCAN": {"vacuum_step_hafnia_less_silica_eV": -1.058, "slab_gap_eV": 4.263, "highest_filled_state_shares": {"O": 0.96, "Si": 0.0, "Hf": 0.04, "La": 0.0, "Lu": 0.0}, "lowest_empty_state_shares": {"O": 0.44, "Si": 0.01, "Hf": 0.53, "La": 0.01, "Lu": 0.01}, "threshold_shift_V": 0.733, "largest_force_left_eV_per_angstrom": 0.114, "dopants": {"La": {"effective_coordination_number": 5.03, "oxygen_bond_angstrom": 2.404, "share_of_its_oxygens_on_Si": 0.67, "share_of_its_oxygens_on_Hf": 0.5}, "Lu": {"effective_coordination_number": 5.48, "oxygen_bond_angstrom": 2.219, "share_of_its_oxygens_on_Si": 0.73, "share_of_its_oxygens_on_Hf": 0.55}}, "Si_O_Si_bridges": 42, "oxygens_on_one_Si": 13, "O_O_bonds": 0}, "structure_from_the_learned_potentials": {"cell_angstrom": [10.5, 10.5, 28.0], "elements": "O Si O O O O Si O O O Si O O O Si O O Si O Si O Si O O O Si O Si Si O Si Si O O O O Si O O O O O Si O O O O O Si Si Si Si O O O O O O O O Si O O Si Si Si O O Si O Si O Hf O O O Hf Hf Hf O O O Hf Hf O O O Hf Hf O O Hf O O O O Hf O O Hf Hf Hf O O O O O O Hf O Hf O O O O O Hf O Hf Hf O Hf O Hf O O O O O O Hf O Hf O O O O O Hf Hf O O O O La O O Lu La O Lu O O O", "tags": "1010111101100101101110101000101111011100001000010010101001000001011011002222222111221221121211111221122211222111212121212121212122112212121112111111111111", "positions_angstrom": [[5.964, 9.133, 13.463], [9.276, 6.598, 8.791], [1.369, 10.037, 10.214], [2.996, 5.014, 5.074], [7.54, 1.827, 11.302], [3.757, 3.243, 15.701], [8.874, 5.05, 11.316], [0.082, 0.001, 12.49], [1.563, 6.036, 6.804], [8.831, 6.34, 10.335], [0.11, 0.297, 10.921], [9.256, 2.443, 7.358], [2.486, 1.594, 8.798], [4.297, 8.997, 11.486], [8.118, 1.306, 7.247], [9.173, 0.039, 10.178], [1.951, 6.11, 12.952], [5.619, 5.34, 8.345], [9.252, 2.646, 13.126], [2.733, 0.327, 9.792], [8.058, 0.524, 13.682], [3.418, 9.474, 7.328], [5.018, 5.428, 12.554], [8.483, 7.932, 8.272], [5.257, 0.821, 12.644], [4.455, 5.193, 5.776], [5.246, 6.572, 5.414], [1.819, 4.564, 6.141], [5.582, 9.779, 12.006], [4.248, 5.209, 7.434], [4.247, 1.985, 12.064], [0.42, 3.339, 10.221], [1.314, 3.636, 13.861], [9.384, 3.821, 10.437], [0.328, 7.123, 8.737], [6.716, 2.688, 13.894], [2.743, 10.23, 15.675], [1.386, 4.211, 11.191], [0.644, 3.569, 8.645], [4.739, 2.2, 7.491], [10.146, 8.079, 6.363], [4.772, 8.794, 6.752], [2.424, 2.71, 14.784], [6.522, 4.073, 7.825], [7.016, 1.912, 6.213], [3.622, 9.763, 8.93], [6.17, 6.789, 7.872], [6.632, 10.02, 10.758], [5.922, 2.996, 6.734], [5.887, 7.631, 6.499], [7.656, 0.653, 10.172], [8.675, 8.676, 6.847], [3.329, 1.126, 11.083], [8.685, 10.321, 6.895], [0.5, 1.839, 10.699], [0.257, 4.085, 6.038], [2.465, 3.141, 6.662], [9.914, 5.227, 12.616], [2.119, 8.528, 7.181], [7.323, 1.287, 8.662], [10.026, 3.853, 7.491], [3.101, 0.407, 6.595], [5.366, 3.873, 5.474], [5.753, 4.642, 11.368], [0.922, 7.451, 7.244], [7.822, 1.974, 12.885], [7.357, 4.722, 11.818], [9.201, 5.213, 7.892], [1.102, 4.807, 12.691], [5.498, 5.338, 9.94], [3.167, 1.871, 7.342], [7.318, 8.254, 6.009], [9.656, 2.441, 21.397], [8.301, 9.445, 22.857], [3.051, 5.94, 22.867], [8.301, 5.94, 22.859], [9.669, 5.94, 21.39], [7.0, 4.188, 22.496], [9.669, 9.442, 21.388], [1.478, 1.973, 18.666], [6.95, 9.498, 19.092], [6.764, 7.879, 17.123], [1.754, 7.69, 22.497], [7.006, 7.691, 22.488], [1.189, 4.463, 18.354], [8.243, 0.705, 20.907], [5.851, 2.443, 22.925], [2.695, 6.985, 16.246], [8.05, 7.71, 18.783], [2.993, 4.183, 20.916], [4.276, 9.722, 19.186], [1.746, 0.693, 22.504], [9.664, 2.236, 15.614], [6.654, 4.984, 15.712], [9.306, 5.986, 19.299], [9.218, 4.342, 17.23], [10.039, 0.728, 14.261], [0.599, 2.441, 22.926], [5.522, 4.188, 21.112], [5.515, 9.423, 17.614], [2.887, 3.622, 17.74], [4.417, 5.941, 21.394], [0.273, 4.188, 21.114], [5.861, 5.946, 22.917], [2.597, 8.722, 15.046], [9.34, 7.595, 17.196], [3.005, 7.693, 20.913], [5.521, 0.695, 21.112], [4.405, 2.442, 21.404], [1.575, 2.905, 16.267], [2.919, 0.698, 18.892], [3.787, 5.394, 17.57], [5.862, 9.439, 22.918], [3.579, 2.688, 13.368], [5.532, 7.692, 21.1], [9.347, 2.577, 19.29], [7.0, 0.694, 22.496], [6.92, 2.51, 18.566], [4.416, 9.442, 21.396], [10.448, 2.573, 17.517], [3.042, 2.444, 22.885], [0.036, 9.268, 17.37], [8.244, 4.182, 20.908], [7.927, 4.157, 18.872], [0.61, 5.944, 22.921], [9.525, 9.201, 19.21], [3.05, 9.444, 22.868], [4.043, 2.3, 18.851], [0.273, 0.695, 21.113], [2.992, 0.704, 20.918], [5.609, 6.222, 16.936], [4.295, 7.876, 17.139], [1.748, 4.188, 22.503], [8.293, 2.443, 22.876], [4.263, 6.198, 15.106], [0.284, 7.692, 21.104], [1.056, 5.846, 15.896], [8.256, 7.693, 20.903], [7.938, 0.789, 18.7], [0.155, 6.013, 17.674], [2.012, 10.267, 17.164], [0.609, 9.438, 22.92], [6.716, 5.797, 18.633], [9.659, 0.665, 17.658], [8.894, 4.229, 14.841], [5.128, 3.137, 11.321], [4.328, 0.014, 16.001], [6.178, 0.404, 14.769], [3.772, 7.451, 13.014], [10.269, 9.727, 15.455], [5.122, 4.272, 14.401], [1.392, 7.67, 17.75], [6.84, 0.293, 16.83], [2.106, 0.985, 14.735]]}, "structure_after_r2SCAN": {"cell_angstrom": [10.5, 10.5, 28.0], "elements": "O Si O O O O Si O O O Si O O O Si O O Si O Si O Si O O O Si O Si Si O Si Si O O O O Si O O O O O Si O O O O O Si Si Si Si O O O O O O O O Si O O Si Si Si O O Si O Si O Hf O O O Hf Hf Hf O O O Hf Hf O O O Hf Hf O O Hf O O O O Hf O O Hf Hf Hf O O O O O O Hf O Hf O O O O O Hf O Hf Hf O Hf O Hf O O O O O O Hf O Hf O O O O O Hf Hf O O O O La O O Lu La O Lu O O O", "tags": "1010111101100101101110101000101111011100001000010010101001000001011011002222222111221221121211111221122211222111212121212121212122112212121112111111111111", "positions_angstrom": [[5.875, 9.086, 13.391], [9.276, 6.598, 8.791], [1.299, 10.022, 10.128], [2.996, 5.014, 5.074], [7.434, 1.82, 11.245], [3.564, 3.239, 15.683], [8.802, 5.022, 11.278], [0.039, -0.011, 12.445], [1.563, 6.036, 6.804], [8.792, 6.327, 10.318], [0.059, 0.275, 10.878], [9.256, 2.443, 7.358], [2.486, 1.594, 8.798], [4.224, 8.973, 11.413], [8.118, 1.306, 7.247], [9.114, 0.005, 10.166], [1.842, 6.088, 12.954], [5.619, 5.34, 8.345], [9.139, 2.657, 13.038], [2.684, 0.304, 9.772], [7.945, 0.527, 13.6], [3.418, 9.474, 7.328], [4.94, 5.415, 12.526], [8.483, 7.932, 8.272], [5.19, 0.788, 12.57], [4.455, 5.193, 5.776], [5.246, 6.572, 5.414], [1.819, 4.564, 6.141], [5.512, 9.742, 11.936], [4.248, 5.209, 7.434], [4.158, 1.955, 12.041], [0.354, 3.326, 10.207], [1.211, 3.598, 13.8], [9.312, 3.799, 10.389], [0.328, 7.123, 8.737], [6.601, 2.699, 13.827], [2.53, 10.198, 15.568], [1.304, 4.207, 11.178], [0.644, 3.569, 8.645], [4.739, 2.2, 7.491], [10.146, 8.079, 6.363], [4.772, 8.794, 6.752], [2.266, 2.68, 14.752], [6.522, 4.073, 7.825], [7.016, 1.912, 6.213], [3.622, 9.763, 8.93], [6.17, 6.789, 7.872], [6.573, 9.987, 10.706], [5.922, 2.996, 6.734], [5.887, 7.631, 6.499], [7.608, 0.627, 10.154], [8.675, 8.676, 6.847], [3.217, 1.088, 11.093], [8.685, 10.321, 6.895], [0.435, 1.82, 10.654], [0.257, 4.085, 6.038], [2.465, 3.141, 6.662], [9.82, 5.208, 12.584], [2.119, 8.528, 7.181], [7.323, 1.287, 8.662], [10.026, 3.853, 7.491], [3.101, 0.407, 6.595], [5.366, 3.873, 5.474], [5.681, 4.616, 11.355], [0.922, 7.451, 7.244], [7.709, 1.979, 12.824], [7.285, 4.698, 11.784], [9.201, 5.213, 7.892], [0.992, 4.79, 12.675], [5.454, 5.326, 9.93], [3.167, 1.871, 7.342], [7.318, 8.254, 6.009], [9.309, 2.444, 21.265], [7.954, 9.448, 22.726], [2.703, 5.944, 22.735], [7.953, 5.944, 22.727], [9.321, 5.943, 21.258], [6.652, 4.192, 22.364], [9.321, 9.446, 21.257], [1.198, 1.977, 18.586], [6.65, 9.492, 18.977], [6.473, 7.879, 16.994], [1.407, 7.694, 22.365], [6.658, 7.695, 22.357], [0.894, 4.464, 18.241], [7.895, 0.708, 20.775], [5.504, 2.446, 22.793], [2.413, 6.956, 16.129], [7.751, 7.717, 18.653], [2.645, 4.187, 20.784], [3.976, 9.724, 19.058], [1.399, 0.696, 22.372], [9.464, 2.258, 15.517], [6.433, 4.984, 15.666], [9.001, 5.992, 19.166], [8.953, 4.354, 17.11], [9.938, 0.761, 14.18], [0.251, 2.444, 22.795], [5.174, 4.192, 20.98], [5.221, 9.415, 17.507], [2.621, 3.638, 17.691], [4.069, 5.945, 21.263], [-0.075, 4.192, 20.982], [5.513, 5.95, 22.785], [2.369, 8.698, 14.925], [9.066, 7.62, 17.078], [2.658, 7.697, 20.781], [5.173, 0.698, 20.981], [4.057, 2.446, 21.272], [1.376, 2.855, 16.206], [2.634, 0.709, 18.782], [3.496, 5.412, 17.505], [5.514, 9.443, 22.787], [3.485, 2.618, 13.358], [5.184, 7.696, 20.969], [9.034, 2.584, 19.158], [6.652, 0.697, 22.364], [6.634, 2.517, 18.403], [4.068, 9.446, 21.265], [10.187, 2.59, 17.419], [2.695, 2.447, 22.753], [-0.237, 9.275, 17.255], [7.896, 4.186, 20.776], [7.625, 4.163, 18.73], [0.262, 5.948, 22.789], [9.217, 9.222, 19.087], [2.703, 9.448, 22.737], [3.77, 2.301, 18.777], [-0.075, 0.699, 20.982], [2.644, 0.708, 20.786], [5.323, 6.231, 16.849], [3.997, 7.871, 17.04], [1.4, 4.192, 22.371], [7.946, 2.446, 22.744], [4.034, 6.161, 15.032], [-0.064, 7.695, 20.972], [0.752, 5.827, 15.781], [7.909, 7.697, 20.771], [7.66, 0.788, 18.568], [-0.127, 6.022, 17.569], [1.775, 10.255, 17.037], [0.261, 9.442, 22.788], [6.411, 5.812, 18.545], [9.401, 0.671, 17.549], [8.646, 4.265, 14.755], [5.019, 3.126, 11.3], [4.12, -0.016, 15.857], [6.062, 0.356, 14.685], [3.65, 7.441, 12.943], [10.045, 9.736, 15.346], [4.936, 4.24, 14.367], [1.126, 7.663, 17.614], [6.611, 0.278, 16.744], [1.905, 0.968, 14.643]]}, "run_times": ["melt and quench of 2 cells with the learned potential PET-MAD, 64 runs (154 atoms): 2,233 to 4,545 s each on 4 vCPUs (AMD EPYC, Intel Xeon).", "r²SCAN relaxation, 128 runs (154 atoms): 103 to 852 s each on 16 vCPUs (AMD EPYC, Intel Xeon).", "HSE06 single point, 4 runs (154 atoms): 422 to 694 s each on 16 vCPUs (AMD EPYC)."]}